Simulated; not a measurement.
{"formula": "Ga2TeSe2", "space_group": "I4_1md", "property": "Seebeck coefficient against doping and temperature", "of": {"carriers": "holes"}, "method": {"name": "Boltzmann equation at a constant relaxation time, on r²SCAN's bands with spin–orbit coupling and without rVV10", "program": "The DFT code and BoltzTraP2 26.3.1"}, "notes": ["BoltzTraP2 interpolated the bands from 153 k-points that symmetry leaves distinct, and misses further points near the edges by about 1 meV.", "Each mass is that of one parabolic band with as many holes and the same conductivity or Seebeck coefficient.", "The values without an axis are for grains of all orientations side by side.", "While one sign of carrier conducts, the coefficient depends on how the relaxation time changes with energy, and not on its length. The second set of values has scattering in proportion to the density of states, which in doped crystals missed measurements by more, nearly always falling short, and sometimes had the wrong sign.", "Doping only moves the Fermi level in the static crystal's bands, which is crude at 10²¹ per cm³. Phonon drag and polarons are left out, and whether the crystal can be so doped or so heated isn't calculated.", "The remaining notes are on the crystal's structure and ground state.", "The gap in r²SCAN+rVV10 is typically 20 to 30% too narrow, by our tests.", "With spin–orbit coupling a gap in r²SCAN+rVV10 is usually too narrow, so it needn't be nearer the real one than the gap without."], "caution": "Some of these results are doubtful; see the notes after them.", "values": {"net_doping_per_cm3": [1e+18, 1e+19, 1e+20, 1e+21], "seebeck_coefficient_microvolt_per_K": {"300 K": [424, 236, 103, 71], "600 K": [579, 384, 214, 110], "900 K": [678, 480, 292, 140]}, "seebeck_coefficient_with_scattering_by_density_of_states_microvolt_per_K": {"300 K": [343, 155, 16, -22], "600 K": [464, 268, 90, -9], "900 K": [550, 353, 163, 22]}, "seebeck_coefficient_by_axis_microvolt_per_K": {"a": {"300 K": [416, 227, 90, 70], "600 K": [563, 368, 199, 110], "900 K": [667, 470, 284, 142]}, "c": {"300 K": [464, 277, 143, 72], "600 K": [628, 433, 254, 111], "900 K": [703, 506, 313, 136]}}, "conductivity_over_relaxation_time_1e18_per_ohm_m_s": {"300 K": [0.039, 0.37, 2.5, 12], "600 K": [0.022, 0.21, 1.8, 11], "900 K": [0.014, 0.14, 1.3, 8.9]}, "conductivity_over_relaxation_time_by_axis_1e18_per_ohm_m_s": {"a": {"300 K": [0.05, 0.46, 2.8, 11], "600 K": [0.025, 0.24, 1.9, 10], "900 K": [0.015, 0.14, 1.3, 8.8]}, "c": {"300 K": [0.019, 0.19, 1.8, 14], "600 K": [0.016, 0.16, 1.5, 12], "900 K": [0.012, 0.12, 1.2, 9.1]}}, "undoped_seebeck_coefficient_microvolt_per_K": {"900 K": -689}, "undoped_seebeck_coefficient_with_scattering_by_density_of_states_microvolt_per_K": {"900 K": -444}, "undoped_seebeck_coefficient_by_axis_microvolt_per_K": {"a": {"900 K": -657}, "c": {"900 K": -754}}, "undoped_conductivity_over_relaxation_time_1e18_per_ohm_m_s": {"900 K": 6.3e-05}, "undoped_conductivity_over_relaxation_time_by_axis_1e18_per_ohm_m_s": {"a": {"900 K": 6.3e-05}, "c": {"900 K": 6.3e-05}}, "undoped_carriers_of_each_sign_per_cm3": {"900 K": 1000000000000000.0}, "fermi_level_below_the_valence_band_top_eV": {"300 K": [-0.06, 0.0, 0.09, 0.24], "600 K": [-0.21, -0.09, 0.04, 0.21], "900 K": [-0.41, -0.23, -0.04, 0.17]}, "conductivity_mass_in_electron_masses": {"300 K": [0.71, 0.76, 1.1, 2.3], "600 K": [1.3, 1.3, 1.6, 2.6], "900 K": [2.1, 2.1, 2.2, 3.2]}, "seebeck_mass_in_electron_masses": {"300 K": [0.58, 0.6, 0.8, 2.4], "600 K": [0.97, 0.99, 1.2, 2.0], "900 K": [1.4, 1.4, 1.5, 1.8]}, "highest_power_factor_over_relaxation_time_1e10_W_per_m_K2_s": {"300 K": 6.1, "600 K": 13, "900 K": 18}, "doping_at_that_power_factor_per_cm3": {"300 K": 1e+21, "600 K": 9e+20, "900 K": 8e+20}, "seebeck_coefficient_at_that_power_factor_microvolt_per_K": {"300 K": 71, "600 K": 115, "900 K": 156}, "with_a_coefficient_of_at_least_100_microvolt_per_K": {"highest_power_factor_over_relaxation_time_1e10_W_per_m_K2_s": {"300 K": 2.6}, "doping_at_that_power_factor_per_cm3": {"300 K": 1e+20}, "seebeck_coefficient_at_that_power_factor_microvolt_per_K": {"300 K": 100}}, "gap_of_these_bands_eV": 1.88}, "structure": {"cell": {"a": 7.279, "c": 10.672}, "sites": [["Ga", "8b", 0, 0.2252, 0], ["Te", "4a", 0, 0, 0.5994], ["Se", "8b", 0, 0.2497, 0.2256]], "relaxed_in": "r²SCAN+rVV10", "starting_structure": "a calculated one from the Materials Project"}, "ground_state": {"method": "r²SCAN+rVV10", "program": "dft", "energy_above_hull_meV_per_atom": 0, "magnetic_order": "none"}, "notes_on_the_results": {"notes": ["The bands have a gap of 1.88 eV, against a gap of 2.05 eV without spin–orbit coupling.", "Within 0.3 eV of their top, the valence bands have maxima at Γ (one valley) and at Γ (one valley, 0.18 eV lower).", "The undoped values hang on the gap, and the coefficient above all on the assumption that electrons and holes have the same relaxation time. At 900 K they hold only for a perfect crystal, since a real one's defects can outnumber so few carriers. At 900 K the coefficient can be tens of μV/K off, since the sums count no state over 18 kT from the Fermi level. At 300 and 600 K the gap is too wide for the sums to give them.", "The highest power factor is sought among the dopings of 10¹⁷ to 10²¹ per cm³ that give the coefficient the carriers' own sign, and leave the Fermi level within 0.5 eV of the gap. At 300 K it is still rising at one of those limits. At 300 K its coefficient is under 100 μV/K in size, so the carriers' own conduction of heat would leave a poor thermoelectric."], "on_the_method": {"known_error": "In our only tests with gaps over 1 eV in r²SCAN, on three oxides and TiCoSb, whose gaps reach 2.2 eV, it fell short of all 14 measured coefficients, typically by a third."}}, "run_times": {"this_property": ["r²SCAN single point, 2 runs (10 atoms): 11 s (75 k-points) and 16 s (5×5×5 k-mesh) on 4 vCPUs (Intel Xeon 6975P-C).", "r²SCAN single point with band energies, 2 runs (10 atoms, 75 k-points): 20 s (bands at 18 k-points) and 23 s (bands at 43 k-points) on 4 vCPUs (Intel Xeon 6975P-C).", "r²SCAN+SOC single point with band energies, 3 runs (10 atoms, 75 k-points): from 25 s (bands at 18 k-points) to 57 s (bands at 76 k-points) on 16 vCPUs (AMD EPYC), summing to 2.3 min.", "BoltzTraP2, band interpolation and Boltzmann transport (10 atoms, 16 bands, 153 irreducible k-points): 6 s on 4 vCPUs (AMD EPYC).", "BoltzTraP2, band interpolation and search for valleys (10 atoms, 16 bands, 153 irreducible k-points): 4 s on 4 vCPUs (AMD EPYC).", "Together these used 42 vCPU-minutes."]}}